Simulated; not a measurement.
{"subject": "A step of wet etching: the Si–N bond of Si(NH₂)–NH at a corner of the cage Si₄(NH)₆, whose other corners bear H, attacked in water by HF₂⁻, with 3 further water molecules", "context": "The cluster is a free molecule that stands for one site of silicon nitride, with no lattice to hold it. The etchant is met in buffered and dilute HF. Clusters and etchants are crossed systematically, so this needn't be a workable etch, and one step's rate isn't a film's etch rate.", "cluster_smiles": "N[Si:1]12N[SiH]3N[SiH](N[SiH](N3)[NH:2]1)N2", "etchant_smiles": "[F-:3].F", "numbered_atoms": "1 is the centre, 2 leaves it, and 3 or an atom like it attacks. Protons on N, O, S and halogens are free to move, so the names are of the starting forms.", "total_charge": -1, "method": {"search": "A learned potential (OrbMol-v2), with a correction for the solvent that we fitted to DFT, searched at random for the complexes, intermediates and saddles, with protons passing directly or by way of the other molecules. It kept only paths on which the named etchant breaks the named bond, though a water may bind the centre too, and which leave the cluster's other bonds whole. So an attack by another of the molecules, on another bond or on a capping group may be faster. Most of that search ran on a quicker network that we taught to copy the potential, which then refined the lowest. All structures are closed shells, so no path by way of radicals, or of the solid's own electrons and holes, was searched.", "structures_and_vibrations": "B3LYP-D4 in PySCF, in a C-PCM continuum of water with SMD's radii (but at least 2 Å for metals), then converged the lowest candidates, followed each saddle downhill to both its ends by relaxations in short steps, and gave the vibrations, by differences of its forces. Its basis is def2-SVP on H to F, and def2-TZVP on heavier atoms without the main groups' f functions, with diffuse functions on N, chalcogens and halogens. Every structure, vibration and energy here is from DFT or beyond. ", "energies": "Final energies are single points by PySCF, in the def2-TZVPD basis with density fitting, in SMD's continuum of water at 25 °C, with SMD18's radii for Br and I and at least 2 Å for each metal. Elements past Kr have def2's scalar-relativistic core potentials, and there is no other relativity, no spin–orbit coupling and no counterpoise correction. The second continuum is C-PCM, with 1.2 times the van der Waals radii (1.32 Å for H, and at least 2.4 Å for metals) and no surface tensions. The values in a vacuum are on the same structures. There most ions with two or more negative charges don't bind their last electrons, which only the basis holds in. CCSD(T) is a composite estimate of its basis limit in a vacuum, with ωB97M-V's solvation energy added: Hartree–Fock in quadruple zeta, MP2's correlation extrapolated from triple and quadruple zeta (both by PySCF), and Psi4's DLPNO-CCSD(T) less its local MP2 in triple zeta, with its normal cut-offs, but for a tight one on pairs and looser ones on triples. The bases are jun-cc-pV(n+d)Z for H, B to F and Al to Cl, cc-pwCVnZ for the d block, and aug-cc-pwCVnZ less its highest diffuse shell for the heavier p block, with core potentials from Cu on. The d block's outer cores and the heavier p block's d shells are correlated, and other cores are frozen. On 14 small reactions of ours, the local approximation was 0.014 eV (0.6% of their mean size) from canonical CCSD(T) on average, and at most 0.04 eV (3%), and bound every complex a little too weakly.", "charges_and_bond_orders": "Charges, Wiberg's bond orders (both in intrinsic atomic orbitals) and frontier levels are ωB97M-V's in SMD. Atoms are numbered by their lines in that point's own structure, and angles are in degrees.", "free_energies": "A free energy adds to each method's energy the zero-point and thermal terms of a rigid rotor and harmonic oscillator, with Grimme's free-rotor entropy for soft modes, at 1 mol/L. Each state is the lowest arrangement that was found for it, with no symmetry number or entropy of conformers, so values are for one bond. Changes of conformer and of hydrogen bonds, the moves of protons away from an intermediate's centre or within the reactants' and products' complexes, and a metal's uptake of water are all taken to be fast.", "barriers_and_rates": "The barrier is the largest rise in free energy along the path, from the separate reactants, their complex, or any intermediate that is reached before that rise's top. B3LYP-D4, with estimated thermal terms, judges which minima off the path are so reached. But where such a minimum seemed deep enough to raise the barrier, and its way in lay within about 30 kJ/mol of that top, ωB97M-V at 25 °C settles it for all methods. Every method's barrier is along the path that is lowest by ωB97M-V, which needn't be its own lowest. Rates are Eyring's, with no tunnelling or recrossing. The continuum is that of pure water at 25 °C at every temperature, which is a rough stand-in for a hot or concentrated bath, and its own entropy is counted in the energy. Bringing molecules together costs a gas's entropy here, so a barrier from the separate reactants probably grows too fast with temperature, by roughly 15 kJ/mol in 100 K, and these rates give no reliable activation energy."}, "known_errors": "These calculations missed their check against measurements, in every method. On 31 measured rates of molecules in water, ωB97M-V's barriers are 13 kJ/mol (17%) off on average, which is over a hundredfold in rate. It orders 49 of 53 clearly different pairs of molecules' rates rightly, but its differences are about as far off as the measured ones are large. Against 19 etch rates of Si, Ge and their compounds, each taken as one site's barrier, it's 27 kJ/mol (30%) off, and orders only 16 of 21 clear pairs rightly, so it doesn't predict selectivities. Its 22 activation energies are 30 kJ/mol (51%) too low on average. No molecule tested an oxidation, fluoride's attack on Si, or any bond of Si or Ge but Si–O, and nothing tested HfO₂, ZrO₂, a low-k film or any III–V compound but AlN. For Si–N bonds, ωB97M-V's barriers are 38 kJ/mol (40%) too low on average against six etch rates of silicon nitride, and they wrongly make it faster than silica in dilute HF. In our own tests, three new searches in place of the one, with an earlier and less thorough way of following them up, moved 102 barriers by 4 kJ/mol (6%) on average, 13 of them by over 10, and by at most 26. Converging and vibrating the structures again in a triple-zeta basis on every atom moved 21 smaller cases' barriers by 1.2 kJ/mol (1.4%) on average, and by at most 4. The forces leave out the grid's response. Adding it, on a finer grid, moved 34 structures' free energies by 0.3 kJ/mol on average (0.4% of a typical barrier), and by at most 3.", "separate_reactants": {"about": "The zero of every level is the cluster alone at 1 mol/L, and the etchant together with its waters at 1 mol/L, each in the continuum. The etchant's waters are arranged as in a further search, for forms with fewer hydrogen bonds, whose softer vibrations lower the free energy. ", "cluster": {"centre": "Si2", "centre's_charge": 1.72, "centre's_neighbours": [{"atoms": "Si2–N10", "group": "NH(Si), which leaves", "length_ang": 1.747, "bond_order": 0.74, "charge": -1.2, "hydrogen_bonds_accepted": 0}, {"atoms": "Si2–N1", "group": "NH₂", "length_ang": 1.701, "bond_order": 0.87, "charge": -1.03, "hydrogen_bonds_accepted": 0, "angle_from_the_leaving_atom": 111}, {"atoms": "Si2–N3", "group": "NH(Si)", "length_ang": 1.753, "bond_order": 0.73, "charge": -1.2, "hydrogen_bonds_accepted": 0, "angle_from_the_leaving_atom": 109}, {"atoms": "Si2–N11", "group": "NH(Si)", "length_ang": 1.746, "bond_order": 0.74, "charge": -1.21, "hydrogen_bonds_accepted": 0, "angle_from_the_leaving_atom": 104}], "highest_filled_eV": -9.176, "lowest_empty_eV": 0.731}, "etchant_with_its_waters": {"molecules": "HF₂⁻ + 3 H₂O", "highest_filled_eV": -11.33, "imaginary_modes_counted_as_real_per_cm": ["52i"]}}, "mechanism": "associative: the centre takes a new group, and the bond breaks afterwards", "lowest_path_found": [{"point": "the reactants' complex", "molecules": "Si₄H₁₂N₇⁺ + 2 F⁻ + 3 H₂O", "free_energy_at_25_C_kJ_per_mol": {"ωB97M-V": 32.7, "PBE0-D3(BJ)": 22.4, "r²SCAN-D4": 19.8, "LC-ωPBE-D3(BJ)": 24.6, "ωB97M-V in C-PCM": 46.5}, "energy_without_thermal_terms_by_ωB97M-V_kJ_per_mol": -50.1, "centre": "Si2", "centre's_charge": 1.74, "centre's_neighbours": [{"atoms": "Si2–N10", "group": "NH₂(Si), which leaves", "length_ang": 1.835, "bond_order": 0.56, "charge": -1.01, "hydrogen_bonds_accepted": 0}, {"atoms": "Si2–N1", "group": "NH₂", "length_ang": 1.684, "bond_order": 0.91, "charge": -1.03, "hydrogen_bonds_accepted": 0, "angle_from_the_leaving_atom": 113}, {"atoms": "Si2–N3", "group": "NH(Si)", "length_ang": 1.728, "bond_order": 0.79, "charge": -1.18, "hydrogen_bonds_accepted": 1, "angle_from_the_leaving_atom": 102}, {"atoms": "Si2–N11", "group": "NH(Si)", "length_ang": 1.721, "bond_order": 0.79, "charge": -1.19, "hydrogen_bonds_accepted": 0, "angle_from_the_leaving_atom": 103}]}, {"point": "saddle 1", "what": "Between the two ends of its descents, Si2–F12 forms.", "unstable_mode_per_cm": "146i", "that_mode_mostly_changes": ["Si2–F12"], "free_energy_at_25_C_kJ_per_mol": {"ωB97M-V": 48.3, "PBE0-D3(BJ)": 49.1, "r²SCAN-D4": 39.2, "LC-ωPBE-D3(BJ)": 47.1, "ωB97M-V in C-PCM": 63.4}, "energy_without_thermal_terms_by_ωB97M-V_kJ_per_mol": -44.3, "centre": "Si2", "centre's_charge": 1.71, "centre's_neighbours": [{"atoms": "Si2–N10", "group": "NH(Si), which leaves", "length_ang": 1.773, "bond_order": 0.7, "charge": -1.18, "hydrogen_bonds_accepted": 1}, {"atoms": "Si2–N1", "group": "NH₂", "length_ang": 1.689, "bond_order": 0.91, "charge": -1.01, "hydrogen_bonds_accepted": 0, "angle_from_the_leaving_atom": 101}, {"atoms": "Si2–N3", "group": "NH(Si)", "length_ang": 1.732, "bond_order": 0.78, "charge": -1.18, "hydrogen_bonds_accepted": 0, "angle_from_the_leaving_atom": 105}, {"atoms": "Si2–N11", "group": "NH₂(Si)", "length_ang": 1.869, "bond_order": 0.53, "charge": -0.96, "hydrogen_bonds_accepted": 0, "angle_from_the_leaving_atom": 96}, {"atoms": "Si2–F12", "group": "F", "length_ang": 2.296, "bond_order": 0.18, "charge": -0.7, "hydrogen_bonds_accepted": 2, "angle_from_the_leaving_atom": 171}]}, {"point": "intermediate 1", "what": "an adduct", "molecules": "Si₄H₁₂N₇F + F⁻ + 3 H₂O", "free_energy_at_25_C_kJ_per_mol": {"ωB97M-V": -4.6, "PBE0-D3(BJ)": -6.9, "r²SCAN-D4": -17.0, "LC-ωPBE-D3(BJ)": -1.7, "ωB97M-V in C-PCM": -0.6}, "energy_without_thermal_terms_by_ωB97M-V_kJ_per_mol": -104.6, "note": "It's the same molecule as intermediate 2, but for its conformer and any protons away from the centre, with a like group named as the one that leaves. So no saddle need be crossed between them.", "centre": "Si2", "centre's_charge": 1.76, "centre's_neighbours": [{"atoms": "Si2–N10", "group": "NH(Si), which leaves", "length_ang": 1.758, "bond_order": 0.73, "charge": -1.2, "hydrogen_bonds_accepted": 0}, {"atoms": "Si2–N1", "group": "NH₂", "length_ang": 1.742, "bond_order": 0.79, "charge": -1.0, "hydrogen_bonds_accepted": 1, "angle_from_the_leaving_atom": 126}, {"atoms": "Si2–N3", "group": "NH(Si)", "length_ang": 1.77, "bond_order": 0.7, "charge": -1.17, "hydrogen_bonds_accepted": 1, "angle_from_the_leaving_atom": 112}, {"atoms": "Si2–N11", "group": "NH₂(Si)", "length_ang": 2.12, "bond_order": 0.35, "charge": -0.96, "hydrogen_bonds_accepted": 0, "angle_from_the_leaving_atom": 89}, {"atoms": "Si2–F12", "group": "F", "length_ang": 1.718, "bond_order": 0.49, "charge": -0.66, "hydrogen_bonds_accepted": 0, "angle_from_the_leaving_atom": 94}]}, {"point": "intermediate 2", "what": "an adduct", "molecules": "Si₄H₁₂N₇F + F⁻ + 3 H₂O", "free_energy_at_25_C_kJ_per_mol": {"ωB97M-V": -4.2, "PBE0-D3(BJ)": -6.4, "r²SCAN-D4": -16.5, "LC-ωPBE-D3(BJ)": -1.0, "ωB97M-V in C-PCM": -0.3}, "energy_without_thermal_terms_by_ωB97M-V_kJ_per_mol": -104.6, "note": "It's the same molecule as intermediate 1, but for its conformer and any protons away from the centre, with a like group named as the one that leaves. So no saddle need be crossed between them.", "centre": "Si2", "centre's_charge": 1.76, "centre's_neighbours": [{"atoms": "Si2–N10", "group": "NH₂(Si), which leaves", "length_ang": 2.124, "bond_order": 0.35, "charge": -0.96, "hydrogen_bonds_accepted": 0}, {"atoms": "Si2–N1", "group": "NH₂", "length_ang": 1.742, "bond_order": 0.79, "charge": -1.0, "hydrogen_bonds_accepted": 1, "angle_from_the_leaving_atom": 84}, {"atoms": "Si2–N3", "group": "NH(Si)", "length_ang": 1.758, "bond_order": 0.73, "charge": -1.2, "hydrogen_bonds_accepted": 0, "angle_from_the_leaving_atom": 89}, {"atoms": "Si2–N11", "group": "NH(Si)", "length_ang": 1.77, "bond_order": 0.7, "charge": -1.17, "hydrogen_bonds_accepted": 1, "angle_from_the_leaving_atom": 90}, {"atoms": "Si2–F12", "group": "F", "length_ang": 1.718, "bond_order": 0.49, "charge": -0.66, "hydrogen_bonds_accepted": 0, "angle_from_the_leaving_atom": 174}]}, {"point": "saddle 2", "what": "Between the two ends of its descents, Si2–N10 breaks.", "unstable_mode_per_cm": "133i", "that_mode_mostly_changes": ["Si2–N10"], "free_energy_at_25_C_kJ_per_mol": {"ωB97M-V": -6.1, "PBE0-D3(BJ)": -5.2, "r²SCAN-D4": -16.9, "LC-ωPBE-D3(BJ)": 0.7, "ωB97M-V in C-PCM": -0.9}, "energy_without_thermal_terms_by_ωB97M-V_kJ_per_mol": -100.7, "note": "By ωB97M-V, with the thermal terms, it lies under a neighbouring minimum, and so is no barrier from that side.", "centre": "Si2", "centre's_charge": 1.8, "centre's_neighbours": [{"atoms": "Si2–N10", "group": "NH₂(Si), which leaves", "length_ang": 2.49, "bond_order": 0.19, "charge": -0.99, "hydrogen_bonds_accepted": 0}, {"atoms": "Si2–N1", "group": "NH₂", "length_ang": 1.73, "bond_order": 0.8, "charge": -1.0, "hydrogen_bonds_accepted": 1, "angle_from_the_leaving_atom": 78}, {"atoms": "Si2–N3", "group": "NH(Si)", "length_ang": 1.734, "bond_order": 0.76, "charge": -1.2, "hydrogen_bonds_accepted": 0, "angle_from_the_leaving_atom": 85}, {"atoms": "Si2–N11", "group": "NH(Si)", "length_ang": 1.75, "bond_order": 0.73, "charge": -1.18, "hydrogen_bonds_accepted": 1, "angle_from_the_leaving_atom": 85}, {"atoms": "Si2–F12", "group": "F", "length_ang": 1.675, "bond_order": 0.55, "charge": -0.63, "hydrogen_bonds_accepted": 0, "angle_from_the_leaving_atom": 173}]}, {"point": "the products' complex", "molecules": "Si₄H₁₂N₇F + F⁻ + 3 H₂O", "free_energy_at_25_C_kJ_per_mol": {"ωB97M-V": -77.2, "PBE0-D3(BJ)": -75.1, "r²SCAN-D4": -89.0, "LC-ωPBE-D3(BJ)": -69.8, "ωB97M-V in C-PCM": -70.4}, "energy_without_thermal_terms_by_ωB97M-V_kJ_per_mol": -154.2, "centre": "Si2", "centre's_charge": 1.84, "centre's_neighbours": [{"atoms": "Si2–N10", "group": "NH₂(Si), which leaves", "length_ang": 5.757, "bond_order": 0, "charge": -1.02, "hydrogen_bonds_accepted": 1}, {"atoms": "Si2–N1", "group": "NH₂", "length_ang": 1.715, "bond_order": 0.8, "charge": -1.03, "hydrogen_bonds_accepted": 1}, {"atoms": "Si2–N3", "group": "NH(Si)", "length_ang": 1.709, "bond_order": 0.81, "charge": -1.21, "hydrogen_bonds_accepted": 0}, {"atoms": "Si2–N11", "group": "NH(Si)", "length_ang": 1.714, "bond_order": 0.79, "charge": -1.21, "hydrogen_bonds_accepted": 0}, {"atoms": "Si2–F12", "group": "F", "length_ang": 1.636, "bond_order": 0.59, "charge": -0.6, "hydrogen_bonds_accepted": 0}]}], "barrier": {"at_25_C_kJ_per_mol": {"ωB97M-V": 48.3, "PBE0-D3(BJ)": 49.1, "r²SCAN-D4": 39.2, "LC-ωPBE-D3(BJ)": 47.1, "ωB97M-V in C-PCM": 63.4}, "range_over_the_methods_kJ_per_mol": 24.2, "that_range_as_percent_of_ωB97M-V's_barrier": 50, "by_ωB97M-V_it_runs": "from the separate reactants to saddle 1", "its_parts_by_ωB97M-V_kJ_per_mol": {"energy_in_a_vacuum": -15.0, "the_continuum": -29.3, "zero_point_energy": 24.8, "thermal_enthalpy": -7.9, "minus_T_times_entropy": 75.7}, "the_same_rise_by_the_structures'_B3LYP-D4_kJ_per_mol": 41.0}, "rates": [{"celsius": 25, "barrier_by_ωB97M-V_kJ_per_mol": 48.3, "log10_of_the_rate_per_second_with_1_mol_per_L_of_etchant": {"ωB97M-V": 4.3, "PBE0-D3(BJ)": 4.2, "r²SCAN-D4": 5.9, "LC-ωPBE-D3(BJ)": 4.5, "ωB97M-V in C-PCM": 1.7}, "log10_of_the_dilute_rate_constant_from_the_separate_reactants_by_ωB97M-V_L_per_mol_s": 4.3}, {"celsius": 80, "barrier_by_ωB97M-V_kJ_per_mol": 61.6, "log10_of_the_rate_per_second_with_1_mol_per_L_of_etchant": {"ωB97M-V": 3.8, "PBE0-D3(BJ)": 3.6, "r²SCAN-D4": 5.1, "LC-ωPBE-D3(BJ)": 3.9, "ωB97M-V in C-PCM": 1.5}}], "another_path": {"mechanism": "associative: the centre takes a new group, and the bond breaks afterwards", "points": ["the reactants' complex", {"point": "saddle 3", "what": "Between the two ends of its descents, Si2–F12 forms.", "unstable_mode_per_cm": "130i", "that_mode_mostly_changes": ["Si2–F12"], "free_energy_at_25_C_kJ_per_mol": {"ωB97M-V": 53.0, "PBE0-D3(BJ)": 49.2, "r²SCAN-D4": 42.5, "LC-ωPBE-D3(BJ)": 51.8, "ωB97M-V in C-PCM": 63.3}, "energy_without_thermal_terms_by_ωB97M-V_kJ_per_mol": -39.2, "centre": "Si2", "centre's_charge": 1.73, "centre's_neighbours": [{"atoms": "Si2–N10", "group": "NH₂(Si), which leaves", "length_ang": 1.866, "bond_order": 0.54, "charge": -0.98, "hydrogen_bonds_accepted": 0}, {"atoms": "Si2–N1", "group": "NH₂", "length_ang": 1.708, "bond_order": 0.86, "charge": -0.99, "hydrogen_bonds_accepted": 1, "angle_from_the_leaving_atom": 114}, {"atoms": "Si2–N3", "group": "NH(Si)", "length_ang": 1.747, "bond_order": 0.74, "charge": -1.2, "hydrogen_bonds_accepted": 0, "angle_from_the_leaving_atom": 99}, {"atoms": "Si2–N11", "group": "NH(Si)", "length_ang": 1.727, "bond_order": 0.8, "charge": -1.19, "hydrogen_bonds_accepted": 0, "angle_from_the_leaving_atom": 106}, {"atoms": "Si2–F12", "group": "F", "length_ang": 2.426, "bond_order": 0.14, "charge": -0.76, "hydrogen_bonds_accepted": 1, "angle_from_the_leaving_atom": 74}]}, "intermediate 2", "saddle 2", "the products' complex"], "barrier_at_25_C_kJ_per_mol": {"ωB97M-V": 53.0, "PBE0-D3(BJ)": 49.2, "r²SCAN-D4": 42.5, "LC-ωPBE-D3(BJ)": 51.8, "ωB97M-V in C-PCM": 63.3}}, "net_reaction": {"about": "That bond's reaction with the neutral reagent, between separate molecules in the continuum with no explicit water, each at 1 mol/L but for water, which is pure. Against eight measured equilibria, ωB97M-V's net reactions are 28 kJ/mol (109%) too favourable for the four in which HF replaces a borate's OH, and 6 (47%) off on average for the rest. Against the NBS tables (Wagman et al., J. Phys. Chem. Ref. Data 11, Suppl. 2, 1982), ωB97M-V in SMD hydrates a lone HF 14 kJ/mol (43%) too weakly, and a water 4 kJ/mol (16%) too strongly, which by itself makes the side with HF too high.", "smiles": "F + N[Si]12N[SiH]3N[SiH](N[SiH](N3)N1)N2 >> N[SiH]1N[SiH]2N[SiH](N1)N[Si](N)(F)N2", "free_energy_at_25_C_kJ_per_mol": {"ωB97M-V": -132.0, "PBE0-D3(BJ)": -129.2, "r²SCAN-D4": -141.2, "LC-ωPBE-D3(BJ)": -127.3, "CCSD(T)": -133.7, "ωB97M-V in C-PCM": -132.9}, "energy_without_thermal_terms_by_ωB97M-V_kJ_per_mol": -160.2}, "other_saddles_or_held_points": {"about": "These are the structures' own B3LYP-D4 energies, with no thermal terms, above the reactants' complex. None is on the paths above.", "list": [{"between": ["intermediate 2", "an adduct"], "is_a_saddle": true, "energy_kJ_per_mol": 25.7, "changing_bonds_ang": ["N–H 1.15", "O–H 1.42"]}, {"between": ["the reactants' complex", "an adduct"], "is_a_saddle": true, "energy_kJ_per_mol": 27.0, "changing_bonds_ang": ["Si–F 2.32"]}, {"between": ["an adduct", "an adduct"], "is_a_saddle": true, "energy_kJ_per_mol": 45.5, "changing_bonds_ang": ["N–H 1.26", "O–H 1.27"]}, {"between": ["the reactants' complex", "the products' complex"], "is_a_saddle": true, "energy_kJ_per_mol": 49.9, "changing_bonds_ang": ["Si–F 2.48", "N–H 1.14", "F–H 1.35"]}]}, "starts_in_the_search": 10441, "series": ["SiR with three bridges to the cage Si₄(NH)₆, in which what changes is the group R on the centre", "Si(NH₂)–NH at a corner of the cage Si₄(NH)₆, whose other corners bear H with each etchant"], "structures_ang": {"the separate cluster": ["N 1.506 0.786 -2.602", "Si 0.681 0.281 -1.203", "N 1.225 1.241 0.159", "Si 0.375 0.942 1.651", "N 0.549 -0.749 2.038", "Si 0.028 -1.826 0.765", "N -1.650 -1.465 0.484", "Si -1.979 0.188 0.040", "N -1.327 1.165 1.329", "N -1.042 0.502 -1.391", "N 0.853 -1.385 -0.711", "H 1.248 0.408 -3.512", "H 2.505 0.980 -2.561", "H 1.333 2.236 -0.056", "H 0.850 1.814 2.743", "H 1.448 -1.011 2.452", "H 0.277 -3.238 1.115", "H -2.102 -2.154 -0.122", "H -3.419 0.436 -0.168", "H -1.909 1.176 2.172", "H -1.276 1.379 -1.864", "H 1.824 -1.706 -0.758"], "the reactants' complex": ["N -2.705 0.523 -0.007", "Si -1.075 0.595 0.405", "N -0.358 2.137 0.096", "Si 1.325 2.319 0.585", "N 1.472 1.776 2.231", "Si 0.887 0.176 2.567", "N 1.780 -0.892 1.497", "Si 1.738 -0.487 -0.183", "N 2.196 1.160 -0.374", "N -0.027 -0.533 -0.593", "N -0.763 0.090 2.021", "F -1.151 -2.926 -0.423", "F -0.382 -0.173 -3.192", "O -1.925 -2.331 -2.907", "O -0.447 2.423 -2.855", "O 0.293 -3.477 1.690", "H -3.318 -0.180 0.402", "H -3.024 0.802 -0.933", "H -0.963 2.909 0.394", "H 1.772 3.707 0.399", "H 1.231 2.485 2.928", "H 1.038 -0.214 3.977", "H 2.722 -1.125 1.826", "H 2.477 -1.411 -1.052", "H 2.406 1.462 -1.329", "H -0.433 -1.514 -0.480", "H -1.287 -0.730 2.340", "H -0.144 -0.331 -1.635", "H -1.675 -2.605 -1.991", "H -1.376 -1.525 -3.073", "H -0.414 2.437 -1.876", "H -0.429 1.451 -3.062", "H -0.293 -3.327 0.901", "H 0.850 -2.673 1.705"], "saddle 1": ["N -2.029 1.748 0.257", "Si -1.064 0.377 0.063", "N -1.578 -1.219 0.497", "Si -0.674 -2.578 -0.094", "N 0.974 -2.312 0.474", "Si 1.777 -0.923 -0.183", "N 1.590 -0.794 -1.884", "Si -0.041 -0.980 -2.467", "N -0.633 -2.496 -1.830", "N -0.896 0.326 -1.702", "N 0.766 0.440 0.438", "F -0.983 0.646 2.342", "F 1.551 2.934 0.143", "O 0.492 2.837 -2.271", "O 0.323 -1.475 3.343", "O 0.324 3.055 2.535", "H -2.198 2.378 -0.522", "H -2.222 2.157 1.164", "H -1.820 -1.291 1.487", "H -1.199 -3.859 0.408", "H 1.561 -3.151 0.503", "H 3.169 -0.802 0.270", "H 2.320 -1.237 -2.446", "H -0.141 -0.938 -3.935", "H -1.471 -2.860 -2.292", "H -1.800 0.501 -2.149", "H 0.799 0.431 1.465", "H 1.150 1.403 0.185", "H 0.018 1.980 -2.166", "H 0.920 2.962 -1.385", "H -0.199 -0.682 3.066", "H 0.618 -1.860 2.493", "H -0.183 2.212 2.531", "H 0.781 3.072 1.658"], "intermediate 1": ["N -2.242 -0.225 -1.408", "Si -1.628 -0.306 0.220", "N -0.284 -1.373 0.653", "Si 0.908 -0.863 1.818", "N 1.899 0.349 1.065", "Si 1.042 1.770 0.632", "N 0.186 2.414 1.979", "Si -0.922 1.284 2.715", "N 0.081 -0.082 3.134", "N -2.078 0.769 1.536", "N -0.259 1.165 -0.456", "F -2.808 -1.492 0.610", "F 3.141 -0.494 -1.364", "O 1.503 0.670 -3.026", "O -0.400 -1.497 -3.240", "O 1.419 -2.437 -1.373", "H -2.175 0.639 -1.942", "H -3.157 -0.647 -1.557", "H -0.677 -2.281 0.915", "H 1.700 -2.021 2.277", "H 2.474 0.008 0.270", "H 1.864 2.776 -0.064", "H -0.144 3.375 1.865", "H -1.590 1.870 3.893", "H 0.684 0.094 3.943", "H -2.959 0.470 1.959", "H -0.864 1.943 -0.740", "H 0.793 -2.088 -0.691", "H 0.853 -0.034 -3.229", "H 2.155 0.237 -2.406", "H -1.062 -1.122 -2.608", "H 0.256 -1.942 -2.652", "H 0.160 0.813 -1.327", "H 2.133 -1.738 -1.399"], "intermediate 2": ["N -0.458 2.602 -0.263", "Si 0.494 1.301 -0.922", "N 2.248 1.194 -0.883", "Si 3.055 -0.320 -0.657", "N 2.221 -1.532 -1.596", "Si 0.524 -1.728 -1.267", "N 0.387 -2.131 0.418", "Si 1.199 -1.035 1.458", "N 2.846 -0.845 0.994", "N 0.453 0.555 1.065", "N -0.257 -0.190 -1.511", "F 0.444 2.043 -2.471", "F -2.300 -2.181 1.393", "O -2.927 -0.857 -0.751", "O -3.157 1.707 0.276", "O -2.275 0.158 2.546", "H -0.353 2.876 0.711", "H -0.529 3.435 -0.845", "H 2.660 1.746 -1.638", "H 4.483 -0.217 -1.016", "H 2.728 -2.420 -1.648", "H -0.088 -2.754 -2.134", "H -0.584 -2.303 0.744", "H 1.036 -1.339 2.891", "H 3.449 -0.412 1.697", "H 0.908 1.297 1.608", "H -0.488 -0.055 -2.499", "H -2.299 -0.751 2.132", "H -2.753 -1.403 0.069", "H -3.202 0.812 -0.137", "H -2.256 2.033 0.030", "H -2.019 -0.587 -1.033", "H -0.530 0.555 1.374", "H -2.658 0.749 1.866"], "saddle 2": ["N -0.403 2.599 -0.415", "Si 0.521 1.349 -1.176", "N 2.236 1.200 -0.968", "Si 3.046 -0.299 -0.656", "N 2.240 -1.533 -1.590", "Si 0.538 -1.717 -1.286", "N 0.376 -2.111 0.392", "Si 1.172 -1.031 1.474", "N 2.817 -0.801 0.994", "N 0.401 0.523 1.170", "N -0.223 -0.176 -1.604", "F 0.468 2.051 -2.695", "F -2.307 -2.198 1.381", "O -2.895 -0.800 -0.713", "O -3.031 1.713 0.426", "O -2.572 0.023 2.741", "H -0.190 2.861 0.544", "H -0.513 3.443 -0.976", "H 2.761 1.852 -1.555", "H 4.479 -0.173 -0.982", "H 2.741 -2.426 -1.568", "H -0.077 -2.741 -2.154", "H -0.594 -2.297 0.712", "H 1.073 -1.470 2.882", "H 3.417 -0.366 1.698", "H 0.827 1.299 1.683", "H -0.524 -0.117 -2.582", "H -2.462 -0.836 2.245", "H -2.715 -1.371 0.090", "H -3.113 0.833 -0.016", "H -2.156 2.043 0.107", "H -1.993 -0.545 -1.021", "H -0.600 0.536 1.377", "H -2.743 0.684 2.040"], "the products' complex": ["N -3.164 -0.119 0.128", "Si -2.107 0.484 1.335", "N -0.974 1.582 0.678", "Si 0.710 1.788 1.065", "N 0.956 0.951 2.561", "Si 0.448 -0.704 2.555", "N 1.361 -1.401 1.257", "Si 2.459 -0.572 0.197", "N 1.775 0.997 -0.033", "N 2.649 -1.388 -1.313", "N -1.262 -0.685 2.262", "F -3.145 1.273 2.323", "F -0.576 0.209 -2.830", "O -0.761 -1.770 -1.141", "O -2.755 1.533 -2.259", "O 1.947 0.540 -3.416", "H -2.792 -0.897 -0.421", "H -4.135 -0.299 0.383", "H -1.315 2.085 -0.144", "H 1.015 3.231 1.143", "H 0.699 1.477 3.398", "H 0.694 -1.417 3.825", "H 1.445 -2.419 1.261", "H 3.834 -0.496 0.753", "H 1.918 1.415 -0.952", "H 1.859 -1.921 -1.678", "H -1.806 -1.497 2.560", "H 3.511 -1.915 -1.453", "H -0.218 -1.579 -0.357", "H -0.653 -0.988 -1.751", "H -1.914 1.061 -2.508", "H -3.034 1.065 -1.441", "H 2.356 -0.071 -2.765", "H 0.974 0.449 -3.221"], "saddle 3": ["N -1.821 -0.246 1.754", "Si -1.065 0.374 0.354", "N -1.426 -0.812 -0.876", "Si -0.791 -0.617 -2.468", "N -1.208 0.984 -2.994", "Si -0.736 2.264 -1.921", "N 1.005 2.123 -1.765", "Si 1.593 0.600 -1.238", "N 0.956 -0.625 -2.279", "N 0.796 0.244 0.369", "N -1.442 1.896 -0.372", "F -0.304 1.896 2.084", "F 1.757 -2.078 1.299", "O 1.535 -3.239 -1.025", "O 0.006 -1.971 3.208", "O 0.793 0.647 4.091", "H -1.924 0.390 2.541", "H -2.668 -0.792 1.600", "H -1.423 -1.773 -0.526", "H -1.229 -1.662 -3.407", "H -2.166 1.079 -3.341", "H -1.120 3.608 -2.383", "H 1.490 2.957 -1.426", "H 3.050 0.558 -1.059", "H 1.474 -0.689 -3.162", "H 1.132 -0.694 0.739", "H -1.309 2.635 0.324", "H 1.081 0.947 1.069", "H 1.353 -2.430 -1.547", "H 1.631 -2.877 -0.104", "H -0.692 -1.472 2.723", "H 0.712 -2.086 2.513", "H 0.585 -0.289 3.884", "H 0.373 1.151 3.339"]}, "run_times": ["search by a learned potential (OrbMol-v2) plus a model of solvation (34 atoms): 1,123 s on 32 vCPUs (AMD EPYC).", "convergence of saddles, with the descents to their ends, by B3LYP-D4 in C-PCM water, in PySCF, 7 runs (34 atoms): 597 to 1,510 s each on 16 vCPUs (AMD EPYC, Intel Xeon).", "relaxation of the lowest candidates by B3LYP-D4 in C-PCM water, in PySCF, 4 runs (34 atoms): 644 to 1,392 s each on 16 vCPUs (AMD EPYC).", "vibrations by B3LYP-D4 in C-PCM water, in PySCF, 7 runs (34 atoms): 1,249 to 2,358 s each on 32 vCPUs (AMD EPYC, Intel Xeon).", "def2-TZVPD single points in PySCF, in four functionals in SMD water, and in ωB97M-V also in C-PCM and a vacuum, 11 runs (34 atoms): 1,158 to 1,633 s each on 8 vCPUs (AMD EPYC, Intel Xeon).", "search by a learned potential (OrbMol-v2) plus a model of solvation, 3 runs (12 to 24 atoms): 84 to 333 s each on 16 vCPUs (AMD EPYC, Intel Xeon).", "relaxation of the lowest candidates by B3LYP-D4 in C-PCM water, in PySCF, 2 runs (22 to 24 atoms): 263 to 473 s each on 8 vCPUs (AMD EPYC).", "vibrations by B3LYP-D4 in C-PCM water, in PySCF, 2 runs (22 to 24 atoms): 572 to 962 s each on 16 vCPUs (AMD EPYC).", "relaxation of the lowest candidates by B3LYP-D4 in C-PCM water, in PySCF, 2 runs (2 to 12 atoms): 12 to 105 s each on 4 vCPUs (AMD EPYC).", "vibrations by B3LYP-D4 in C-PCM water, in PySCF, 2 runs (2 to 12 atoms): 7 to 189 s each on 4 vCPUs (AMD EPYC).", "search by a learned potential (OrbMol-v2) plus a model of solvation (2 atoms): 11 s on 4 vCPUs (AMD EPYC).", "def2-TZVPD single points in PySCF, in four functionals in SMD water, and in ωB97M-V also in C-PCM and a vacuum, 4 runs (2 to 24 atoms): 11 to 796 s each on 4 vCPUs (AMD EPYC, Intel Xeon)."]}